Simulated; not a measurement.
{"material": "amorphous SiO₂/largely crystalline HfO₂ with an oxide layer of 75% Tc and 25% Ba", "family": "dipole layers between amorphous silica and largely crystalline hafnia", "design": {"dopant": "Tc", "codopant": "Ba", "share": 25}, "added_cations_1e14_per_cm2": {"Ba": 1.81, "Tc": 5.44}, "method": "Learned potentials made this structure. NEP89 quenched the two films, and PET-MAD relaxed them, and then, with every mass set to 25 u, melted the middle of the stack at 5000 K, held it at 3200 K for 4.5 ps, cooled it to 1400 K in 9 ps and then to 100 K, and relaxed it. r²SCAN at 500 eV (PAW, Γ point, dipole correction) then relaxed it for up to 12 steps, towards 0.12 eV/Å. Atoms tagged 0 stayed where the potentials put them, and those tagged 2 moved as one body. The undoped stacks' and crystalline oxides' values were calculated beforehand in the DFT code, with the same PAW files. A threshold shift is the vacuum step of a blank, which is the same stack with a layer of HfO₂, less this stack's. In trials with Tc alone, no chain of bonds joined the silica to the hafnia in 8 of 11 cells. The shift of such a cell is that of two separate faces with the oxide between them, and not of a bonded gate stack.", "check_against_measurements": "This method missed its check: for six elements, differences between mean shifts were 0.32 V off, where 0.25 was allowed and predicting no change gives 0.44. That supports a large change's direction, and not its size. The other quantities are unchecked. No measured shift was compared for Ba. No measured shift was compared for Tc.", "limits": "There is no silicon channel, gate metal or fixed charge, and the layer was put at the interface by hand. The potentials have no explicit long-range electrostatics. PET-MAD's energies favour large dipoles more than r²SCAN's do, so it probably exaggerates differences between layers. The slab's free faces can set its gap. The melt's height is fixed by an assumed volume for each oxide, which the added thickness mostly repeats.", "note": "This is one small glass. Its step scatters from glass to glass by 0.6 to 1.2 V, depending on the layer, so only the mean of many is a prediction. A state's shares are as the DFT code divides it among the atoms, and another division would give other shares.", "zero_of_the_shifts": "The blank only adds HfO₂ to HfO₂, which should shift nothing, yet its vacuum step lies 0.26 ± 0.05 V from that of the stack with no layer, for an unknown cause. So the zero of these shifts is unsure by about that much, and those from the blank were mostly more negative than the measured ones.", "r2SCAN": {"vacuum_step_hafnia_less_silica_eV": -0.72, "slab_gap_eV": 1.572, "highest_filled_state_shares": {"Si": 0.0, "O": 0.95, "Hf": 0.04, "Tc": 0.0, "Ba": 0.0}, "lowest_empty_state_shares": {"Si": 0.01, "O": 0.5, "Hf": 0.0, "Tc": 0.49, "Ba": 0.0}, "threshold_shift_V": -0.528, "largest_force_left_eV_per_angstrom": 1.544, "dopants": {"Ba": {"effective_coordination_number": 6.35, "oxygen_bond_angstrom": 2.766, "share_of_its_oxygens_on_Si": 0.07, "share_of_its_oxygens_on_Hf": 0.33}, "Tc": {"effective_coordination_number": 4.0, "oxygen_bond_angstrom": 1.729, "share_of_its_oxygens_on_Si": 0.12, "share_of_its_oxygens_on_Hf": 0.28}}, "Si_O_Si_bridges": 46, "oxygens_on_one_Si": 4, "O_O_bonds": 0}, "structure_from_the_learned_potentials": {"cell_angstrom": [10.5, 10.5, 32.0], "elements": "Si O O O O O O Si O Si O O Si O Si Si O O O O O O O Si O Si Si Si O Si O O Si O Si O O O Si Si O O O O O O Si Si O O O O O O Si Si O O O O O Si Si O O O O Si O Si O Si Hf O O Hf O O Hf Hf Hf O O Hf O O Hf O O O O O O Hf Hf O O Hf O O O O O O O O Hf O O Hf O O Hf Hf O O Hf O O O O O O Hf O Hf O O O Hf O O O Hf Hf Hf Hf O O O O O Hf Hf Tc Tc O Tc O Tc O O O O O O O O O Ba O O O O O Ba O O O O Tc Tc O O O", "tags": "1110101010101110100110010101011000111110100101100001110011010011010000012111122211122211212122121112111211122212212212112221211112122121212122221111111111111111111111111111111", "positions_angstrom": [[6.965, 3.923, 13.248], [2.344, 0.009, 11.229], [9.964, 2.214, 11.627], [4.388, 4.452, 6.28], [3.912, 8.631, 10.482], [7.135, 4.186, 6.213], [2.031, 2.321, 12.312], [8.097, 5.47, 6.588], [6.744, 3.428, 14.714], [2.338, 1.19, 6.024], [6.238, 1.328, 10.015], [5.652, 2.505, 7.657], [5.269, 7.936, 9.861], [7.691, 5.485, 10.632], [9.958, 3.106, 10.247], [0.326, 8.301, 8.649], [8.871, 9.183, 11.918], [5.387, 7.601, 8.258], [7.51, 8.94, 7.191], [6.742, 0.067, 12.274], [4.233, 7.081, 13.23], [2.685, 3.723, 7.992], [7.8, 0.941, 7.782], [0.513, 2.112, 12.879], [9.202, 10.196, 5.636], [6.063, 1.39, 11.629], [0.176, 9.542, 5.967], [5.61, 6.646, 12.37], [9.549, 5.746, 5.887], [3.046, 1.436, 11.42], [9.578, 6.748, 12.098], [5.148, 8.707, 5.996], [6.307, 1.23, 8.429], [0.181, 9.492, 7.581], [2.336, 8.999, 10.699], [8.466, 4.513, 12.92], [9.754, 8.137, 9.816], [5.268, 6.591, 10.794], [7.53, 4.629, 9.261], [5.132, 10.328, 6.252], [8.413, 3.209, 9.588], [1.743, 5.409, 6.052], [5.978, 4.854, 8.494], [5.961, 5.213, 12.969], [0.517, 6.892, 7.859], [3.283, 2.042, 9.927], [8.996, 5.334, 11.642], [0.481, 6.482, 6.285], [0.49, 7.967, 5.499], [2.345, 2.781, 5.567], [3.814, 0.568, 5.707], [6.58, 8.826, 10.306], [1.773, 8.7, 9.24], [10.194, 4.622, 10.808], [2.765, 4.144, 6.422], [6.256, 7.944, 6.927], [6.69, 2.776, 12.121], [6.673, 7.847, 12.684], [8.501, 5.274, 8.164], [4.503, 1.35, 12.074], [6.557, 0.323, 5.589], [7.849, 10.387, 6.52], [7.235, 9.108, 11.79], [1.139, 8.352, 11.672], [1.267, 0.123, 5.395], [0.721, 2.619, 9.354], [5.297, 0.058, 7.878], [2.272, 2.344, 8.737], [1.971, 1.234, 7.608], [5.749, 4.013, 7.103], [7.004, 6.656, 6.308], [10.028, 8.129, 11.428], [10.026, 2.2, 26.17], [4.298, 2.655, 21.876], [6.819, 3.954, 22.847], [0.139, 5.812, 22.493], [2.01, 7.304, 19.376], [3.628, 3.949, 26.597], [2.185, 7.448, 25.075], [4.776, 5.697, 26.163], [3.295, 0.627, 21.169], [4.208, 8.641, 17.922], [9.707, 6.117, 20.668], [10.024, 5.699, 26.179], [6.026, 5.698, 24.578], [6.068, 0.447, 26.544], [0.395, 2.275, 22.549], [1.963, 3.813, 22.958], [8.876, 7.45, 26.605], [1.864, 4.078, 19.018], [8.879, 0.456, 26.605], [2.138, 0.377, 22.964], [8.877, 3.948, 26.6], [4.774, 9.195, 26.169], [8.318, 7.553, 19.873], [0.775, 9.193, 24.593], [9.867, 3.968, 22.587], [6.096, 5.795, 22.244], [9.715, 2.028, 20.596], [0.819, 3.951, 26.543], [9.922, 7.754, 22.865], [4.285, 5.366, 21.093], [9.57, 8.988, 20.693], [3.303, 9.196, 24.781], [3.178, 4.994, 14.977], [1.723, 9.923, 20.652], [0.625, 5.948, 19.158], [8.555, 2.2, 24.781], [0.819, 0.449, 26.543], [7.441, 7.45, 25.072], [4.691, 7.223, 22.667], [3.627, 7.447, 26.596], [10.026, 9.199, 26.18], [2.854, 3.826, 21.072], [8.554, 9.202, 24.794], [3.3, 5.698, 24.78], [8.53, 9.263, 22.433], [0.782, 2.198, 24.588], [3.602, 2.457, 19.516], [7.294, 0.376, 22.996], [0.774, 5.702, 24.592], [3.306, 2.196, 24.787], [6.068, 3.954, 26.544], [6.044, 2.067, 22.517], [3.628, 0.446, 26.6], [5.557, 9.024, 22.434], [1.724, 2.088, 21.075], [4.79, 0.382, 22.546], [5.803, 0.074, 16.852], [7.442, 0.45, 25.077], [1.973, 7.522, 22.749], [8.553, 5.701, 24.79], [6.067, 7.444, 26.539], [3.175, 7.13, 21.164], [7.439, 3.951, 25.072], [0.895, 9.321, 22.344], [4.774, 2.198, 26.176], [9.125, 4.104, 16.013], [6.028, 2.204, 24.593], [5.083, 0.217, 19.5], [0.818, 7.45, 26.553], [6.028, 9.194, 24.586], [2.19, 3.947, 25.071], [2.191, 0.446, 25.072], [10.126, 10.043, 14.621], [5.542, 9.63, 18.223], [6.968, 8.597, 18.491], [2.706, 2.716, 17.938], [0.303, 2.937, 14.229], [8.35, 2.241, 19.6], [0.412, 0.016, 16.057], [8.367, 1.059, 18.388], [7.239, 7.543, 23.011], [2.398, 1.038, 17.827], [0.457, 5.5, 14.495], [2.627, 7.597, 15.556], [1.607, 5.534, 21.094], [6.967, 6.228, 20.551], [9.672, 7.23, 18.421], [6.523, 4.346, 16.828], [4.0, 8.992, 21.068], [9.984, 0.277, 22.68], [7.035, 9.047, 21.068], [0.644, 5.399, 17.078], [4.046, 3.214, 17.013], [0.665, 9.449, 18.445], [8.485, 10.316, 14.817], [5.163, 6.588, 15.938], [0.371, 0.497, 13.273], [6.915, 2.087, 20.583], [0.272, 4.337, 15.688], [3.784, 6.562, 14.93], [1.391, 3.079, 16.641], [10.396, 8.402, 14.39], [8.376, 3.777, 18.848]]}, "structure_after_r2SCAN": {"cell_angstrom": [10.5, 10.5, 32.0], "elements": "Si O O O O O O Si O Si O O Si O Si Si O O O O O O O Si O Si Si Si O Si O O Si O Si O O O Si Si O O O O O O Si Si O O O O O O Si Si O O O O O Si Si O O O O Si O Si O Si Hf O O Hf O O Hf Hf Hf O O Hf O O Hf O O O O O O Hf Hf O O Hf O O O O O O O O Hf O O Hf O O Hf Hf O O Hf O O O O O O Hf O Hf O O O Hf O O O Hf Hf Hf Hf O O O O O Hf Hf Tc Tc O Tc O Tc O O O O O O O O O Ba O O O O O Ba O O O O Tc Tc O O O", "tags": "1110101010101110100110010101011000111110100101100001110011010011010000012111122211122211212122121112111211122212212212112221211112122121212122221111111111111111111111111111111", "positions_angstrom": [[6.971, 3.855, 13.316], [2.388, -0.053, 11.229], [9.926, 1.973, 11.464], [4.388, 4.452, 6.28], [3.904, 8.528, 10.5], [7.135, 4.186, 6.213], [1.972, 2.216, 12.283], [8.097, 5.47, 6.588], [6.791, 3.41, 14.794], [2.338, 1.19, 6.024], [6.244, 1.315, 10.023], [5.652, 2.505, 7.657], [5.266, 7.866, 9.865], [7.712, 5.439, 10.638], [9.923, 3.021, 10.198], [0.326, 8.301, 8.649], [8.855, 9.114, 11.927], [5.387, 7.601, 8.258], [7.51, 8.94, 7.191], [6.692, -0.032, 12.256], [4.249, 6.986, 13.177], [2.685, 3.723, 7.992], [7.8, 0.941, 7.782], [0.439, 1.911, 12.737], [9.202, 10.196, 5.636], [6.074, 1.337, 11.648], [0.176, 9.542, 5.967], [5.633, 6.537, 12.339], [9.549, 5.746, 5.887], [3.054, 1.39, 11.412], [9.609, 6.682, 12.07], [5.148, 8.707, 5.996], [6.307, 1.23, 8.429], [0.181, 9.492, 7.581], [2.342, 8.937, 10.712], [8.439, 4.494, 12.956], [9.755, 8.11, 9.81], [5.283, 6.502, 10.762], [7.529, 4.618, 9.254], [5.132, 10.328, 6.252], [8.388, 3.182, 9.534], [1.743, 5.409, 6.052], [5.978, 4.854, 8.494], [5.929, 5.093, 12.935], [0.517, 6.892, 7.859], [3.269, 2.019, 9.927], [8.994, 5.265, 11.671], [0.481, 6.482, 6.285], [0.49, 7.967, 5.499], [2.345, 2.781, 5.567], [3.814, 0.568, 5.707], [6.581, 8.749, 10.298], [1.769, 8.684, 9.249], [10.173, 4.479, 10.882], [2.765, 4.144, 6.422], [6.256, 7.944, 6.927], [6.752, 2.672, 12.199], [6.695, 7.735, 12.657], [8.501, 5.274, 8.164], [4.505, 1.351, 12.071], [6.557, 0.323, 5.589], [7.849, 10.387, 6.52], [7.223, 9.023, 11.783], [1.129, 8.313, 11.681], [1.267, 0.123, 5.395], [0.714, 2.619, 9.308], [5.297, 0.058, 7.878], [2.272, 2.344, 8.737], [1.971, 1.234, 7.608], [5.749, 4.013, 7.103], [7.004, 6.656, 6.308], [10.021, 8.08, 11.418], [10.336, 1.114, 25.6], [4.667, 1.453, 20.913], [7.05, 2.859, 22.248], [0.386, 4.72, 21.986], [2.376, 6.293, 18.944], [3.938, 2.863, 26.027], [2.495, 6.362, 24.505], [5.086, 4.611, 25.593], [3.619, -0.505, 20.675], [4.053, 7.996, 17.356], [9.933, 5.075, 20.188], [10.334, 4.613, 25.609], [6.336, 4.612, 24.008], [6.378, -0.639, 25.975], [0.823, 1.171, 21.931], [2.369, 2.612, 22.35], [9.186, 6.365, 26.036], [1.818, 3.144, 18.531], [9.189, -0.63, 26.035], [2.404, -0.662, 22.383], [9.187, 2.862, 26.031], [5.084, 8.109, 25.599], [8.608, 6.538, 19.403], [1.085, 8.107, 24.024], [10.23, 2.831, 22.027], [6.396, 4.726, 21.68], [10.13, 1.028, 19.869], [1.129, 2.865, 25.974], [10.236, 6.658, 22.385], [4.597, 4.303, 20.613], [9.979, 7.89, 20.257], [3.613, 8.11, 24.211], [2.898, 4.606, 14.16], [2.076, 8.792, 20.082], [0.921, 5.03, 18.747], [8.865, 1.115, 24.212], [1.129, -0.636, 25.974], [7.751, 6.364, 24.502], [5.038, 6.181, 22.154], [3.937, 6.362, 26.026], [10.336, 8.113, 25.611], [3.155, 2.783, 20.368], [8.864, 8.116, 24.224], [3.61, 4.612, 24.21], [8.875, 8.221, 21.926], [1.092, 1.112, 24.018], [4.107, 2.45, 18.439], [7.568, -0.711, 22.43], [1.084, 4.616, 24.022], [3.616, 1.111, 24.217], [6.378, 2.868, 25.974], [6.305, 0.969, 21.934], [3.938, -0.64, 26.03], [5.91, 7.972, 21.886], [2.168, 0.992, 20.341], [5.064, -0.699, 22.101], [6.148, -1.034, 16.411], [7.752, -0.635, 24.507], [2.33, 6.531, 22.253], [8.863, 4.615, 24.221], [6.377, 6.358, 25.97], [3.513, 6.082, 20.706], [7.749, 2.865, 24.502], [1.18, 8.223, 21.751], [5.084, 1.112, 25.606], [9.264, 4.125, 16.051], [6.338, 1.118, 24.023], [5.218, -0.615, 18.981], [1.128, 6.364, 25.983], [6.338, 8.108, 24.017], [2.5, 2.861, 24.501], [2.501, -0.639, 24.503], [9.921, 10.134, 14.722], [5.565, 8.653, 17.774], [6.746, 7.378, 18.09], [2.853, 2.191, 17.109], [0.026, 2.821, 13.981], [8.686, 0.788, 18.998], [0.147, 0.118, 16.178], [8.726, -0.676, 18.163], [7.566, 6.455, 22.409], [2.687, 0.492, 17.168], [0.342, 5.389, 14.244], [2.414, 7.088, 15.324], [1.913, 4.513, 20.66], [7.23, 5.123, 19.922], [9.928, 6.327, 17.972], [6.353, 3.672, 17.147], [4.436, 7.907, 20.465], [10.304, -0.753, 22.106], [7.418, 8.031, 20.512], [1.19, 4.965, 16.634], [3.992, 2.681, 15.958], [1.218, 8.422, 17.708], [8.333, 10.681, 14.714], [4.795, 5.758, 15.824], [0.337, 0.351, 13.309], [7.354, 0.806, 20.109], [0.292, 4.156, 15.37], [3.594, 6.09, 14.648], [1.406, 2.608, 16.068], [9.975, 8.443, 14.683], [8.409, 2.062, 17.896]]}, "run_times": ["melt and quench of 2 cells with the learned potential PET-MAD, 64 runs (175 atoms): 2,248 to 10,662 s each on 4 vCPUs (AMD EPYC, Intel Xeon).", "r²SCAN relaxation, 127 runs (175 atoms): 218 to 2,602 s each on 16 vCPUs (AMD EPYC, Intel Xeon).", "HSE06 single point, 2 runs (175 atoms): 895 to 1,028 s each on 16 vCPUs (AMD EPYC)."]}